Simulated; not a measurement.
{"formula": "Ag2ZnSnTeS3", "space_group": "Cm", "property": "band gap under pressure", "method": {"name": "r²SCAN+rVV10, from cells of slightly less and more volume with the shape and atoms relaxed, at 0 K", "program": "dft", "known_error": "In our tests of r²SCAN on nine mostly stiff crystals without moments, the gap's dE/d ln V was on average 1.0 eV from the measured one and its dE/dP 7 meV per GPa, though a soft crystal's error per GPa can be many times that."}, "notes": ["The slopes leave out spin–orbit coupling, which can change them.", "The remaining notes are on the crystal's structure and ground state.", "r²SCAN+rVV10 puts Cu's and Ag's filled d levels too high, so such a compound's gap is typically 0.6 to 1.1 eV too narrow, and can close."], "structure": {"cell": {"a": 8.11, "b": 7.781, "c": 7.404, "beta": 123.28}, "sites": [["Ag", "4b", 0, 0.2048, 0], ["Zn", "2a", 0.4929, 0, 0.458], ["Sn", "2a", 0.9841, 0, 0.4739], ["Te", "2a", 0.3864, 0, 0.7382], ["S", "2a", 0.8362, 0, 0.6823], ["S", "4b", 0.372, 0.2468, 0.2395]], "relaxed_in": "r²SCAN+rVV10", "starting_structure": "a calculated one from the Open Quantum Materials Database"}, "values": {"gap_slope_with_pressure_meV_per_GPa": 32.9, "gap_slope_with_log_volume_eV": -1.9, "least_direct_gap_slope_with_log_volume_eV": -1.91, "hydrostatic_bulk_modulus_GPa": 57.7}, "ground_state": {"method": "r²SCAN+rVV10", "program": "dft", "energy_above_hull_meV_per_atom": 80, "band_gap_eV": 0.33, "band_gap_with_spin_orbit_eV": 0.32, "magnetic_order": "none"}, "notes_on_the_results": {"notes": ["With 1% less and more volume (steps of 0.01 in ln V), and the shape and atoms relaxed, the pressure changes by +0.59 and −0.56 GPa, which is a bulk modulus of 57.7 GPa. Each 1% of volume changes a by 0.37%, b by 0.41% and c by 0.24%, and the angles too.", "The r²SCAN+rVV10 gap changes by +19 meV when squeezed and by −19 meV when stretched, so dE/d ln V is −1.90 eV and dE/dP is 32.9 meV per GPa.", "The gap stays direct, so the least direct gap has nearly the same slope."]}, "run_times": {"this_property": ["r²SCAN+rVV10 relaxation in a fixed cell, 7 runs (8 atoms, 180 k-points): from 11 s (1 step) to 31 s (6 steps) on 16 vCPUs (AMD EPYC), summing to 2.3 min.", "r²SCAN+rVV10 single point with band energies (8 atoms, 128 k-points, bands at 48 k-points): 26 s on 4 vCPUs (AMD EPYC).", "r²SCAN+rVV10 single point with band energies, 2 runs (8 atoms, 128 k-points, bands at 59 k-points): 12 to 15 s each on 16 vCPUs (AMD EPYC).", "Together these used 45 vCPU-minutes."]}}